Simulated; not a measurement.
{"formula": "Ca2Al2O5", "space_group": "Ima2", "property": "point defect", "of": {"defect": "interstitial Al"}, "method": {"name": "DD-RSH-CAM supercell at one k-point, with the atoms relaxed from where r²SCAN left them after a search in PBEsol, and corrected for its size, with r²SCAN's changes of energy in a larger supercell of 216 atoms", "program": "VASP 6.6.1, with our DFT code for the band gap and the permittivities, and pydefect 0.10.1 for the correction", "known_error": "This sort of defect wasn't checked systematically, but donors' levels deeper than 0.1 eV were 0.4 eV from measured ones on average, and anion vacancies' 0.2 eV; those tests had no larger supercell and no relaxation in the hybrid."}, "notes": ["Charges from +3 to +1 were calculated, in a supercell of 90 atoms whose images lie 11.0 Å apart. There, at one mean-value k-point, away from Γ, VASP relaxed 20 defect structures with PBEsol, and then, with r²SCAN, the best at each charge that the defect held. A relaxation stops, often at its first step in the second functional, once it is predicted to gain under 4 meV more in the first or 8 meV in the second, and that gain is counted. One that runs out of steps may have up to 50 meV left. The size correction (after Kumagai and Oba) uses a static permittivity of 9.8 to 14.3 by axis.", "Only its likeliest places were calculated, so a lower one may have been missed. Only the nearest neighbours are listed, so longer bonds may be left out.", "In our tests on nine oxides of Zn, Cd or main-group metals, DD-RSH-CAM's gap was always wider than the measured one, by 0.7 eV on average. So this gap may be too wide, and levels may lie nearer one edge or both than is given.", "The remaining notes are on the crystal's structure and ground state.", "The measured crystal that matches it was made under high pressure, and may be only metastable at normal pressure.", "The gap in r²SCAN is typically 20 to 30% too narrow, by our tests."], "caution": "Some of these results are doubtful; see the notes after them.", "structure": {"cell": {"a": 14.374, "b": 5.404, "c": 5.228}, "sites": [["Ca", "8c", 0.1074, 0.0245, 0], ["Al", "4a", 0, 0, 0.4936], ["Al", "4b", 0.25, 0.5744, 0.0427], ["O", "4b", 0.25, 0.6365, 0.3791], ["O", "8c", 0.0104, 0.7477, 0.2447], ["O", "8c", 0.1412, 0.0562, 0.4792]], "relaxed_in": "r²SCAN", "starting_structure": "a measured one from the Crystallography Open Database"}, "values": {"host_band_gap_eV": 7.14, "stable_charges": null, "transition_levels": [{"charges": "+3/+1", "above_valence_band_eV": null, "below_conduction_band_eV": null}, {"charges": "+1/0", "above_valence_band_eV": null, "below_conduction_band_eV": null}]}, "ground_state": {"method": "r²SCAN", "program": "our DFT code", "energy_above_hull_meV_per_atom": 0, "magnetic_order": "none"}, "notes_on_the_results": {"notes": ["VASP then relaxed the perfect cell and three of the defect's structures in DD-RSH-CAM, on the same lattice. The perfect cell's atoms moved by up to 0.01 Å, which gained 0.05 eV, and the defect's structures were given the same moves beforehand. The valence-band top is the perfect cell's highest level, moved by r²SCAN's step from its k-point to the true top. The gap of 7.14 eV is DD-RSH-CAM's by our DFT code on r²SCAN's structure, plus the 0.07 eV by which relaxing widened it at the cell's k-point. DD-RSH-CAM's share of exact exchange falls from 100% at short range to 31% at long range, which is the inverse of the crystal's electronic permittivity, and is half way between at 0.3 Å.", "The study in r²SCAN has these doubts. No charge more negative than +1 was calculated. The defect may rearrange again to take more carriers, so which of those are stable isn't known. The hybrid started only from its structures, so a level beside a charge of 0 isn't settled here either.", "With r²SCAN, VASP also relaxed the states that are stable or nearly so in a larger supercell, of 216 atoms whose images lie 14.4 Å apart, and corrected them likewise. That changed their energies by +0.21 eV at +3 and 0.00 eV at +1. DD-RSH-CAM wasn't run in that cell, and its energies at those charges are given the same changes.", "As the Fermi level rises through the gap, the defect's charge seems to go from +3 to +1, then 0. (+3/+1) isn't settled: at a charge of +2, the search for a trapped electron found only one that has at most a quarter of its orbital on any one atom, and whose depth this method can't give. Such a carrier can still be a small polaron that one atom shares with its neighbours. By r²SCAN or r²SCAN+rVV10, with the self-interaction taken out, most that we examined had over two thirds of their orbital on seven atoms. Whatever that state's energy, the charges +3 and +1 cross 5.26 eV above the valence-band top and 1.88 eV below the conduction-band bottom. The charge of +1 may not be stable at all, since the state at a charge of +2 may lie lower. (+1/0) isn't settled: at a charge of 0, its electron might trap itself in so polar a crystal, and no distortion that would trap it was calculated. It isn't known whether the defect can turn negative.", "Counting from the valence-band top, the study from r²SCAN's energies, in HSE06's gap of 5.3 eV, has (+3/+1) unsettled at 3.81 eV; (+1/0) not settled. Not all of that study's levels are settled.", "At a charge of +3, it has 5 O at 1.84 to 1.88 Å. At a charge of +1, it has 3 O at 1.79 to 1.94 Å.", "The defect's own relaxation in DD-RSH-CAM gained 0.08 eV at +3 and 0.07 eV at +1.", "These further numbers aren't settled. A state at a charge of +2 isn't counted, since a carrier is held only weakly or loosely, and a distortion that wasn't calculated might trap it. If it is counted, then by DD-RSH-CAM's own states, at +3, +2 and +1, the metastable (+3/+2) lies 1.57 eV below the conduction-band bottom, and the uncounted state at a charge of +2 misses being stable by 0.32 eV."]}, "run_times": {"this_property": ["Our DFT code, r²SCAN DFPT permittivity and Born charges with their ground state (18 atoms, 72 k-points, further k-points of its own for the field's response): 16 s on 16 vCPUs (AMD EPYC).", "Our DFT code, RPA@r²SCAN dielectric matrix at one q-point with its ground state (18 atoms, 4 k-points, 847 empty bands, 150 eV screening cutoff): 21 s on 16 vCPUs (AMD EPYC).", "Our DFT code, DD-RSH-CAM single point (18 atoms, 32 k-points): 46 s on 16 vCPUs (AMD EPYC).", "Our DFT code, DD-RSH-CAM's screened stand-in single point with band energies (18 atoms, 32 k-points, bands at 2 k-points): 90 s on 16 vCPUs (AMD EPYC).", "Our DFT code, r²SCAN single point (18 atoms, 72 k-points): 12 s on 4 vCPUs (AMD EPYC).", "Our DFT code, HSE06 single point with band energies (18 atoms, 32 k-points, bands at 2 k-points): 44 s on 16 vCPUs (AMD EPYC).", "Our DFT code, r²SCAN single point with band energies (18 atoms, 128 k-points, bands at 4 k-points): 16 s on 4 vCPUs (AMD EPYC).", "Our DFT code, r²SCAN DFPT Γ-point phonons, permittivity and Born charges with their ground state (18 atoms, 72 k-points, further k-points of its own for the field's response): 36 s on 16 vCPUs (AMD EPYC).", "pydefect, finite-size charge corrections, 35 runs: 2 to 5 s each on 4 vCPUs (AMD EPYC), summing to 95 s.", "Its runs, timed or not, include those on the perfect crystal, and the semilocal search for the defect's structures."]}}